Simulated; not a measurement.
{"fragment": "HCOOH", "formula": "CH2O2", "covered_by": "F*, 14 in the cell, or 12.8 a nm²", "face": "Ir(211)", "about": "Part of a network of reactions for the thermal atomic layer deposition of Ir on itself. The slab was cut from the crystal at rev-vdW-DF2's lattice (a = 3.859 Å), and is 8.5 Å thick, with its lowest 50% of atoms held. It has (111) terraces three atoms wide, between (100) steps. In rev-vdW-DF2's tests of this slab with Cl, CO and an adatom, a finer k-mesh than the energies' moved an energy of adsorption by up to 0.008 eV (0.4%), a wider cell (where the site was the same) by 0.009 eV (0.5%), and more held layers by 0.02 eV (1.2%), where the percentages are of those energies' mean size.", "method": "Plane-wave PAW DFT in our DFT code. rev-vdW-DF2 made the structures and vibrations, from starts that learned potentials proposed, and r²SCAN+rVV10, optB88-vdW and RPBE are single points on those structures. optB88-vdW is close kin to rev-vdW-DF2, so their agreement shows little. RPBE has no dispersion, so it binds large fragments too weakly, to the slab and to each other. A star marks what is adsorbed. Energies are electronic, with no zero-point energy unless they say so. PET-MAD ran with D3 dispersion. The slab is Ir72, with its lowest 36 atoms held, in a cell of 1.09 nm² by 25 Å, with a dipole correction. Its k-mesh is 2×2 shifted for structures and 3×3 shifted for energies, which are extrapolated from a Gaussian smearing of 0.2 eV. Each energy had a search for lower electronic states. rev-vdW-DF2's also tested for a magnet, and the other methods have spin only where it found one. In a bond or a structure the slab's atoms are marked (s) and the layer's (l), and z is from the slab's highest atom under the layer alone. Atoms count as bonded within 1.22 times the sum of their covalent radii plus 0.1 Å, and hollows of different stacking aren't told apart. Wavenumbers are with the slab held still, so by the reduced mass the stretch of a bond to one of its atoms is too low, by up to about half where that atom is much the lighter. The layer is held still too, so the stretch of a heavy atom's bond to one of its light atoms can be several times too low. The layer's copies are spectators, and whatever the equation names is added to them. Every structure has that same count, which stay whole on the slab but are arranged anew, and its energy is taken against the layer alone, as its own search arranged it, which needn't be the lowest way. What is added can squeeze the spectators into the rest of a small cell, which can cost more than on a wide face at this coverage. Only a metal atom that is added, bare or in a complex, may bond to spectators, and not if one of its ligands is their like. Any other bond to one counts as another species, and so as another step. Whether such a layer would form, or last at a process's temperature, isn't tested here.", "the_layer_alone_in_rev-vdW-DF2": {"copies_by_their_bonds": {"F to 2 Ir": 8, "F to 1 Ir": 6}}, "known_errors": ["Against 9 binding energies of H, O and small molecules on Ru, Rh and Ir, derived from measurements, the mean absolute error was 0.33 eV (29% of the mean size) in rev-vdW-DF2, 0.49 (43%) in r²SCAN+rVV10, 0.33 (29%) in optB88-vdW and 0.29 (25%) in RPBE. In rev-vdW-DF2, all of them were too strong. RPBE's error is mostly that of NH₃ and two alkanes, which it binds too weakly or not at all. In rev-vdW-DF2, 7 differences between them of over 0.2 eV (0.61 on average) were 25% off, and 100% had the right sign. So rev-vdW-DF2 missed our pass mark (0.2 eV and 25%, with differences under 50% off and 85% right in sign). Trends between faces are barely tested. No measured case had a halogen, a precursor or a large ligand, or was on Mo or a compound.", "That check is of clean faces. Among spectators only two values were checked, water's binding among O on Ru and CO's barrier to burning among O on Rh (with 0.44 of a layer, against the measured 0.5), and the mean absolute error was 0.18 eV (20% of the mean size) in rev-vdW-DF2, 0.33 (37%) in r²SCAN+rVV10, 0.18 (21%) in optB88-vdW and 0.27 (30%) in RPBE. These are too few for a pass.", "A lower arrangement may exist. A fragment that is no step's reactant has seldom had such a start.", "Of 161 random states and tops on covered faces, a search twice as long from another seed found one lower by over 0.1 eV for 29 (18%), by 1.12 eV at most, and only a higher one for 25. It found one for 1 of the 2 that had none.", "In 14 random cases with no spin in the narrower cells, VASP's r²SCAN+rVV10 gave the saddles' heights over their two ends within 0.008 eV of this program's on average (1.0% of their mean size), and 0.04 eV at worst."], "search": "The learned potential PET-MAD relaxed 68 starts, and then 32 changes to the lowest. Some were set aside, as it bonded to a spectator (3 starts). Another learned potential relaxed the lowest again. DFT relaxed 3 of the proposed structures.", "reaction": "HCOOH(g) → HCOOH*", "its_energy_eV": {"covered": {"rev-vdW-DF2": -1.15, "r²SCAN+rVV10": -1.36, "optB88-vdW": -1.18, "RPBE": -0.23, "range": "1.13 eV, 115% of their mean size (0.21 eV without RPBE)", "signs": "agree"}, "clean": {"rev-vdW-DF2": -1.11, "r²SCAN+rVV10": -1.35, "optB88-vdW": -1.12, "RPBE": -0.47}}, "rise_from_the_clean_face_eV": {"rev-vdW-DF2": -0.04, "r²SCAN+rVV10": -0.02, "optB88-vdW": -0.06, "RPBE": 0.25, "range": "0.31 eV, of values near zero (0.04 eV without RPBE)", "signs": "differ, but only by RPBE's"}, "in_rev-vdW-DF2": {"bonded": "O to 1 Ir", "bonded_on_the_clean_face": "O to 1 Ir", "bonds_to_the_slab_Å": {"O1–Ir(s)": [2.04]}, "own_bonds_Å": {"O1–C2": 1.26, "C2–H3": 1.1, "C2–O4": 1.28, "O4–H5": 1.03}, "bader_charge_e": 0.22, "bader_charges_e": {"O1": -1.06, "C2": 1.6, "H3": 0.14, "O4": -1.11, "H5": 0.66}, "work_function_eV": {"the_layer_alone": 7.7, "with_it": 6.94}, "wavenumbers_cm-1": "58 99 145 204 282 372 679 857 1008 1248 1351 1394 1555 2723 3048", "to_the_nearest_spectators_Å": ["H5–F(l) 1.51", "H5–F(l) 2.41", "C2–F(l) 2.81"], "structure_Å": "O1 0.00 0.00 1.90; C2 -0.45 -0.54 2.95; H3 0.04 -0.26 3.89; O4 -1.42 -1.37 3.06; H5 -1.92 -1.59 2.19; Ir(s) -0.17 -0.39 -0.09; F(l) -2.96 -1.70 1.10; F(l) -0.83 -3.38 1.02; F(l) 1.45 -2.28 1.82"}, "run_times": ["a search for a fragment's layers with the learned potential PET-MAD (98 atoms): 3,313 s on 16 vCPUs (AMD EPYC).", "anneals by molecular dynamics, and relaxations with a learned potential, and not DFT (86 atoms): 99 s on one shared H100.", "relaxations with a learned potential, and not DFT, 2 runs (86 to 91 atoms): 1 to 2 s each on one shared H100.", "rev-vdW-DF2 relaxation of a slab in our DFT code, 7 runs (86 to 91 atoms): 66 to 230 s each on 16 vCPUs (AMD EPYC, Intel Xeon).", "rev-vdW-DF2 single point on a slab in our DFT code, with a search for lower electronic states, 3 runs (86 to 91 atoms): 36 to 457 s each on 16 vCPUs (AMD EPYC).", "a search for a fragment's poses with the learned potential PET-MAD (77 atoms): 428 s on 16 vCPUs (AMD EPYC).", "a search for a fragment's poses among spectators with the learned potential PET-MAD (91 atoms): 489 s on 16 vCPUs (AMD EPYC).", "r²SCAN+rVV10 single point on a slab in our DFT code, with a search for lower electronic states, 2 runs (86 to 91 atoms): 187 to 407 s each on 16 vCPUs (AMD EPYC).", "optB88-vdW single point on a slab in our DFT code, with a search for lower electronic states, 2 runs (86 to 91 atoms): 60 to 297 s each on 16 vCPUs (AMD EPYC, Intel Xeon).", "RPBE single point on a slab in our DFT code, with a search for lower electronic states, 2 runs (86 to 91 atoms): 53 to 120 s each on 16 vCPUs (AMD EPYC, Intel Xeon).", "rev-vdW-DF2 force constants of an adsorbate by finite differences in our DFT code (91 atoms): 1,325 s on 16 vCPUs (Intel Xeon)."]}